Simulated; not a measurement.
{"formula": "Ru5Ga6", "space_group": "Immm", "property": "plasma frequency and Fermi velocity", "method": {"name": "r²SCAN", "program": "The DFT code and BoltzTraP2 26.3.1", "known_error": "In our tests on 28 metals, its plasma frequencies missed the measured ones by 13% in the median and were mostly too high, most of all in the magnets Fe and FeSn, at 1.7 and 2.6 times the measured."}, "notes": ["BoltzTraP2 interpolated the bands from 4232 irreducible k-points. The sums over the Fermi surface are at 300 K, without spin–orbit coupling. The plasma frequency is Drude's, unscreened. All electrons are taken to have one mean free path λ, which isn't calculated. Correlations that make electrons heavier are left out."], "values": {"plasma_frequency_eV": 4.25, "rms_fermi_velocity_1e5_m_per_s": 3.96, "resistivity_times_mean_free_path_1e-16_ohm_m2": 12.5, "lowest_plasma_frequency_eV": 3.63, "highest_plasma_frequency_eV": 5.18, "resistivity_times_mean_free_path_along_best_axis_1e-16_ohm_m2": 9.36, "resistivity_times_mean_free_path_along_worst_axis_1e-16_ohm_m2": 15.2}, "structure": {"cell": {"a": 4.196, "b": 6.004, "c": 12.551}, "sites": [["Ru", "2a", 0, 0, 0], ["Ru", "4i", 0, 0, 0.3375], ["Ru", "4j", 0.5, 0, 0.1663], ["Ga", "4h", 0, 0.2481, 0.5], ["Ga", "8l", 0, 0.2524, 0.1645]], "relaxed_in": "r²SCAN", "starting_structure": "a calculated one from the Alexandria database"}, "ground_state": {"method": "r²SCAN", "program": "dft", "energy_above_hull_meV_per_atom": 56, "magnetic_order": "none"}, "notes_on_the_results": {"notes": ["The plasma frequency is 5.18 eV along a, 3.76 along b and 3.63 along c, with a root mean square of 4.25. On their own k-mesh, these sums have 0.63 states per eV and atom at the Fermi level.", "The resistivity times λ is 9.36 × 10⁻¹⁶ Ω m² along a, 14.8 along c and 15.2 along b, with a harmonic mean of 12.5."]}, "run_times": {"this_property": ["r²SCAN single point with band energies, 11 runs (11 atoms, 320 k-points): from 8 s (bands at 93 k-points) to 55 s (bands at 1,410 k-points) on 16 vCPUs, summing to 4.4 min.", "BoltzTraP2, band interpolation and Boltzmann transport, 4 runs (11 atoms, 8 bands): from 7 s (93 irreducible k-points) to 15 s (1,513 irreducible k-points) on 4 vCPUs (Intel Xeon), summing to 36 s.", "BoltzTraP2, band interpolation and Boltzmann transport (11 atoms, 8 bands, 4,232 irreducible k-points): 65 s on 32 vCPUs (AMD EPYC).", "Together these used 1.8 vCPU-hours."]}}